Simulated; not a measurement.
{"film": "amorphous In–Ga–Zn oxide (In:Ga:Zn = 1:4:1)", "defect": "an oxygen vacancy", "method": "Plane-wave PAW DFT in VASP 6.6.1, with the potentials In_d, Ga_d_GW, Zn, O and H, at 450 eV, in a periodic amorphous cell of about 72 metal atoms, made self-consistent at the one k-point (¼, ¼, ¼). Each run begins with a rough one in PBEsol, which in a charged cell gives a BRMIX warning, as it starts from neutral atoms. Every run is a single point at a structure that r²SCAN relaxed in our DFT code, in a cell that a learned potential had quenched. A defect's structure is a minimum from a search about one site. It needn't be the lowest there, nor its charge the stable one. The cell has one defect for about 100 O, and a uniform background cancels any charge. Its O are matched to the perfect film's by the least movement, which also names any vacant site, and a distance from the defect is from the nearest of that site and its H. r²SCAN and LAK are meta-GGAs, and HSE06 is a screened hybrid. A shift is a core electron's binding energy, as XPS sees it, less its element's mean in the perfect cell. An initial-state shift has no hole, and is that of the depth of r²SCAN's 1s level, for the metals too. A shift with the hole comes from the cost in total energy of taking an electron from one atom's O 1s, In 3d, Ga 2p or Zn 2p shell and out of the cell, while the valence electrons relax, without spin, and the atoms and the other core electrons are held. That cost less the 1s level's depth is set against its mean over eight O, or two atoms of that metal, drawn at random from the perfect cell, and the difference is added to the initial-state shift. A defect's cell is aligned with the perfect one on the levels of the half of the atoms that lie furthest from the defect. The atoms described are any hydroxyl's O, the nearest metal to any H on metal and, where electrons are trapped, the nearby metal or pair of metals whose spheres gain most s electrons in r²SCAN. Beside an H, those must also match the metals that hold the electrons in our DFT code. If that leaves no O or no metal, the most changed one is added, which is that within 4 Å whose 1s level the defect moves most, up or down. In, Ga and Zn count as bonded to O within 2.65, 2.35 and 2.5 Å, and to H within 2.45, 2.2 and 2.25, and H to O within 1.3.", "film's_making": "The film is modelled by 8 cubic, periodic and stoichiometric cells of 174 atoms, with no surface and no hydrogen of their own. A learned potential cooled each from a melt, at 10 K/ps from 1,900 to 700 K, at no pressure. r²SCAN relaxed the cells to zero pressure, though a cube keeps a shear stress of about 1 GPa, and aged them: it put a vacancy (neutral, and +2) or a proton at each O, or a hydride beside each metal atom, relaxed, undid that and relaxed again, and kept any form that was over 0.04 eV lower with no O–O or metal–metal bond. A wider search can still find lower ones. A sputtered or ALD film isn't made so, and its structure may differ.", "known_errors": "An initial-state shift can have the wrong sign beside a defect: in our first 450 or so defects, r²SCAN's hole added 0.4 to 1.0 eV at a hydroxyl, and took 0.3 to 1.0 eV from a metal with trapped electrons, 0.2 ± 0.1 from a hydride's metal and 0.1 ± 0.2 from an O beside a vacancy. Beside a charged defect that was alone, with no free carriers, the shifts would be roughly 0.2 eV higher for each positive charge and lower for each negative one, which can be 100% of them, and that isn't added. The few drawn atoms leave the zero of the shifts with a hole unsure by about 0.04 eV, or 8% of a shift of 0.5 eV. In five defects' cells, a cutoff of 600 eV or four k-points moved r²SCAN's shifts by at most 0.01 eV, or 2% of their mean size. Between gases, such shifts were within about 5% of those of PySCF with all electrons, though each metal had only two or three gases. No larger cell was tried, and no second code has repeated a film.", "lab_check": "Against hydroxyls' measured O 1s shifts in eight crystalline hydroxides and oxyhydroxides, r²SCAN's were 14% (0.16 eV) off on average, mostly too small, which passes our bar of 25%. LAK's and HSE06's were 12% off. In amorphous InGaZnO₄, ZnGa₂O₄ and ZnAl₂O₄, seven separations of O 1s from a metal's line, less the same in that metal's own oxide, were 92% (0.23 eV) off in r²SCAN, which misses that bar, though the sources themselves scatter by 0.1 to 0.3 eV. The shifts of metal–metal bonds in GaSe and InSe had the right sign and were 33% too small, but are too few for a test. No shift at a vacancy or a hydride was checked.", "series": "XPS shifts: oxygen vacancies in amorphous In–Ga–Zn oxide (In:Ga:Zn = 1:4:1)", "cell": {"name": "cell 1, site 158", "atoms_with_no_defect": "In12 Ga48 Zn12 O102", "side_Å": 12.91, "film's_density_g/cm³": 5.53}, "charge": "+2", "metals_about_the_vacant_site_in_the_perfect_film": "InGa2", "atoms_within_4_Å_of_the_defect_or_described_below,_by_their_numbers_in_this_cell,_xyz_in_Å": "the vacant site: 0.00 0.00 0.00; O 115: -1.93 -0.94 0.91; Ga 55: -2.19 -0.42 -1.01; In 1: -0.66 -0.16 2.42; O 82: -0.49 2.70 0.21; O 145: 0.94 1.16 2.40; Ga 45: 1.13 2.44 1.08; O 141: 1.75 0.36 -2.30; Ga 25: 2.82 0.09 -0.75; O 85: 2.42 1.87 -0.17; O 146: 2.99 -0.28 1.02; O 172: 0.77 -2.66 -1.70; O 83: 0.67 -1.74 2.69; O 132: -3.10 1.03 -0.28; Ga 53: -2.23 2.39 0.71; O 113: -2.03 0.53 -2.61; O 110: -2.21 -2.18 -1.44; O 134: -2.16 1.39 2.33; Ga 51: 2.37 -1.69 1.98; Ga 16: 1.61 -1.46 -2.85; O 159: -0.16 -1.31 -3.65; O 162: 3.27 -1.60 -1.53; Ga 36: -3.73 0.02 1.38", "atoms": [{"line": "O 1s of atom 162", "is": "the most changed O within 4 Å", "neighbours_(and_how_many_O_each_metal_has)": "Ga at 1.87 Å (4 O), Ga at 1.92 Å (4 O), Ga at 2.12 Å (5 O)", "from_the_defect_Å": 3.95, "in_the_perfect_film": "Ga at 1.81 Å (4 O), Ga at 1.94 Å (6 O), Ga at 1.98 Å (5 O)", "moved_from_there_Å": 0.38, "initial-state_shift_in_r²SCAN_eV": 0.37, "of_which_the_change_from_the_perfect_film_eV": 0.91, "shift_with_the_hole_eV": {"r²SCAN": 0.23, "LAK": 0.22, "HSE06": 0.23}}, {"line": "Ga 2p of atom 55", "is": "the most changed metal within 4 Å", "neighbours": "O at 1.81, 1.86, 1.87 and 2.00 Å; nearest metal Ga at 2.88 Å", "from_the_defect_Å": 2.45, "in_the_perfect_film": "O at 1.87, 1.87, 1.95, 1.95 and 2.15 Å; nearest metal Ga at 3.06 Å", "moved_from_there_Å": 0.58, "initial-state_shift_in_r²SCAN_eV": 0.9, "of_which_the_change_from_the_perfect_film_eV": 0.93, "shift_with_the_hole_eV": {"r²SCAN": 0.89, "LAK": 0.89, "HSE06": 0.96}}], "other_atoms_within_4_Å": {"columns": "the atom (and its neighbours), its distance from the defect in Å, its initial-state shift in r²SCAN, and the change in that from the perfect film, in eV", "rows": ["O 115 (In2Ga2) 2.33 0.56 0.81", "In 1 (5 O, was 6 O) 2.51 0.20 0.48", "O 82 (Ga2Zn) 2.76 0.49 0.25", "O 145 (InGa2) 2.83 -0.21 0.24", "Ga 45 (4 O) 2.90 0.15 0.16", "O 141 (Ga3) 2.91 0.54 0.01", "Ga 25 (4 O) 2.92 1.00 0.80", "O 85 (Ga3, was Ga3Zn) 3.07 0.44 0.03", "O 146 (Ga2Zn) 3.18 0.23 0.21", "O 172 (Ga3) 3.25 -0.34 0.43", "O 83 (InGa2) 3.27 0.25 0.25", "O 132 (Ga3, was InGa3) 3.28 0.43 0.29", "Ga 53 (4 O) 3.34 0.15 0.26", "O 113 (InGa2) 3.35 0.75 0.56", "O 110 (InGa2) 3.42 0.19 0.47", "O 134 (InGa3, was InGa2) 3.47 0.47 0.33", "Ga 51 (4 O) 3.53 -0.11 0.20", "Ga 16 (5 O) 3.58 -0.14 0.28", "O 159 (Ga3) 3.88 -0.06 0.29", "Ga 36 (6 O, was 5 O) 3.97 0.12 0.27"]}, "initial-state_shifts_in_r²SCAN_of_the_cell's_101_O": {"mean_change_from_the_perfect_film_of_the_14_within_4_Å_eV": 0.36, "greatest_eV": {"here": 1.43, "at_the_same_sites_in_the_perfect_film": 1.32}, "number_over_+0.8_eV": {"here": 3, "at_the_same_sites_in_the_perfect_film": 2}}, "rough_addition_to_the_shifts_beside_the_defect_if_it_were_alone,_with_no_background_or_free_carriers,_as_a_point_charge_in_the_film's_calculated_static_permittivity_eV": 0.43, "mean_seconds_for_one_hole_on_16_vCPUs,_with_the_last_two_starting_from_r²SCAN's_orbitals": {"the start in PBEsol": 242, "r²SCAN": 372, "LAK": 370, "HSE06": 2776}, "run_times": ["r²SCAN ground state, with core levels and field gradients, in VASP, 2 runs (173 to 174 atoms): 453 to 873 s each on 16 vCPUs (AMD EPYC).", "single points with a core hole in r²SCAN, then LAK, then HSE06, in VASP, 2 runs (173 atoms): 3,090 to 4,438 s each on 16 vCPUs (Intel Xeon).", "LAK ground state, with core levels and field gradients, in VASP (173 atoms): 1,075 s on 16 vCPUs (AMD EPYC).", "HSE06 ground state, with core levels and field gradients, in VASP (173 atoms): 3,133 s on 16 vCPUs (AMD EPYC)."]}